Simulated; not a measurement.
{"formula": "ScPO4", "space_group": "I4_1/amd", "property": "relaxed structure and ground state", "method": {"name": "B3LYP", "program": "dft", "in_general": "The crystal is relaxed with density functional theory in a plane-wave PAW code, using B3LYP, a hybrid functional that was fitted to molecules, with a fifth of exact exchange, with spin. DFT starts from a learned potential's guess (PET-MAD or PET-OMat) where that lies near the starting structure, and from the starting structure too where the guess goes far. A few collinear magnetic orders are tried wherever a moment survives, and the relaxation keeps the starting symmetry unless such an order lowers it. All this is at 0 K, for perfectly ordered crystals, without zero-point energy, spin–orbit coupling, a Hubbard U or long-range dispersion forces. Here r²SCAN relaxes each crystal first and searches its magnetic orders. B3LYP then relaxes it again on a coarser k-mesh, and its energy is corrected to the usual mesh by the change that r²SCAN shows between the two. In HSE06, where we tested it, that leaves an error of about 2 meV per atom in an insulator, and up to 20 in a metal. Where both functionals give a crystal no moments and a gap of over 0.15 eV, and r²SCAN shows that the coarser mesh displaces its structure, that is corrected in the same way."}, "values": {"volume_Å3_per_atom": 10.7, "density_g_per_cm3": 3.62, "formation_energy_eV_per_atom": -3.128, "band_gap_eV": 6.74, "least_direct_gap_eV": 6.99, "magnetic_order": "none"}, "structure": {"origin_choice": 2, "cell": {"a": 6.643, "c": 5.82}, "sites": [["Sc", "4a", 0, 0.75, 0.125], ["P", "4b", 0, 0.25, 0.375], ["O", "16h", 0, 0.0713, 0.2067]], "relaxed_in": "B3LYP", "starting_structure": "a measured one from the Crystallography Open Database", "before_relaxation": {"space_group": "I4_1/amd", "origin_choice": 2, "cell": {"a": 6.589, "c": 5.806}, "sites": [["Sc", "4a", 0, 0.75, 0.125], ["P", "4b", 0, 0.25, 0.375], ["O", "16h", 0, 0.07, 0.2067]]}}, "measured": ["Measured at an unlisted temperature: a = 6.589 Å and c = 5.806 Å (Bernhard et al., American Mineralogist 83, 625, 1998; COD 9001949). The relaxed volume is 1.9% larger. In the measured cell, the relaxed fractional coordinates put every atom within 0.01 Å of its measured place."], "notes_on_the_results": {"notes": ["Relaxed ScPO₄: space group I4_1/amd, 12 atoms in the primitive cell, 10.70 Å³ per atom, 3.62 g/cm³", "Neighbours: Sc has 8 O (4 at 2.19 and 4 at 2.27 Å) [distorted ScO₈ triangular dodecahedron]. P has 4 O at 1.54 Å. O has 1 P at 1.54 Å and 2 Sc at 2.19 and 2.27 Å. The shortest Sc–Sc distance is 3.63 Å.", "Formation energy: −3.128 eV per atom, from hcp Sc (space group P6_3/mmc, ferromagnetic in the lowest state that our search found in B3LYP, unlike the real metal), black P (space group Cmce; measured enthalpies usually start from red P or else from white P, which lies higher) and O₂ molecules.", "Magnetism: no moments.", "r²SCAN had relaxed the crystal to 10.49 Å³ per atom.", "Band gap (B3LYP): 6.74 eV, indirect, from Γ to a point near k = (0.57, 0.43, 0.43). The least direct gap is 6.99 eV, at Γ. On this structure r²SCAN's gap is 5.06 eV, and its least direct gap is 5.27 eV. Here k is in the reciprocal axes of the conventional cell."]}, "run_times": {"this_calculation": ["r²SCAN single point, 4 runs (12 atoms): from 3 s (3×3×3 k-mesh) to 9 s (72 k-points, spin-polarised) on 4 vCPUs (AMD EPYC), summing to 25 s.", "r²SCAN relaxation (12 atoms, 72 k-points, 6 steps): 7 s on 4 vCPUs (AMD EPYC).", "B3LYP relaxation (12 atoms, 3×3×3 k-mesh, 7 steps): 18 s on 16 vCPUs (Intel Xeon).", "r²SCAN single point with band energies, 3 runs (12 atoms, 4×4×4 k-mesh): from 4 s (bands at 27 k-points) to 6 s (bands at 60 k-points) on 4 vCPUs (AMD EPYC), summing to 15 s.", "B3LYP single point with band energies (12 atoms, 45 k-points, bands at 3 k-points): 13 s on 16 vCPUs (AMD EPYC).", "Together these used 11 vCPU-minutes."]}}